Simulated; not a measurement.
{"formula": "Nb4AuC2O", "space_group": "P-6m2", "property": "plasma frequency and Fermi velocity", "method": {"name": "r²SCAN", "program": "The DFT code and BoltzTraP2 26.3.1", "known_error": "In our tests on 28 metals, its plasma frequencies missed the measured ones by 13% in the median and were mostly too high, most of all in the magnets Fe and FeSn, at 1.7 and 2.6 times the measured."}, "notes": ["BoltzTraP2 interpolated the bands from 192 irreducible k-points. The sums over the Fermi surface are at 300 K, without spin–orbit coupling. The plasma frequency is Drude's, unscreened. All electrons are taken to have one mean free path λ, which isn't calculated. Correlations that make electrons heavier are left out."], "values": {"plasma_frequency_eV": 4.53, "rms_fermi_velocity_1e5_m_per_s": 5.27, "resistivity_times_mean_free_path_1e-16_ohm_m2": 13.2, "lowest_plasma_frequency_eV": 2.85, "highest_plasma_frequency_eV": 5.17, "resistivity_times_mean_free_path_along_best_axis_1e-16_ohm_m2": 10.1, "resistivity_times_mean_free_path_along_worst_axis_1e-16_ohm_m2": 34.1}, "structure": {"cell": {"a": 3.173, "c": 12.153}, "sites": [["Nb", "2g", 0, 0, 0.3747], ["Nb", "2h", "1/3", "2/3", 0.1861], ["Au", "1a", 0, 0, 0], ["C", "2i", "2/3", "1/3", 0.2788], ["O", "1d", "1/3", "2/3", 0.5]], "relaxed_in": "r²SCAN", "starting_structure": "a calculated one from the Open Quantum Materials Database"}, "ground_state": {"method": "r²SCAN", "program": "dft", "energy_above_hull_meV_per_atom": 87, "magnetic_order": "none"}, "notes_on_the_results": {"notes": ["The plasma frequency is 5.17 eV in the ab plane and 2.85 along c, with a root mean square of 4.53. On their own k-mesh, these sums have 0.38 states per eV and atom at the Fermi level.", "The resistivity times λ is 10.1 × 10⁻¹⁶ Ω m² in the ab plane and 34.1 along c, with a harmonic mean of 13.2."]}, "run_times": {"this_property": ["r²SCAN single point with band energies, 2 runs (8 atoms, 576 k-points): 15 s (bands at 81 k-points) and 21 s (bands at 192 k-points) on 4 vCPUs (AMD EPYC).", "r²SCAN single point with band energies (8 atoms, 576 k-points, bands at 320 k-points): 16 s on 16 vCPUs (AMD EPYC).", "BoltzTraP2, band interpolation and Boltzmann transport, 2 runs (8 atoms, 5 bands): 6 s (81 irreducible k-points) and 6 s (192 irreducible k-points) on 4 vCPUs (Intel Xeon).", "Together these used 7.5 vCPU-minutes."]}}